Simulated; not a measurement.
{"title": "SiCl₃* + H* → SiCl₂* + HCl(g), at neighbouring atoms of two dimers in one row (Si–SiCl₃ and Si–H) on otherwise H-covered Si(001)-2×1", "sort": "elimination from an adsorbed fragment", "process": "epitaxy on Si from the vapour, or its doping, pretreatment or contamination", "equation": "SiCl₃* + H* → SiCl₂* + HCl(g)", "surface": "H-covered Si(001)-2×1: rows of dimers, eight to a cell. Each dangling bond bears H, except at the reacting site. The site is neighbouring atoms of two dimers in one row (Si and Si), of which the first bears SiCl₃ and the second H. In the equation, * marks a group on the surface.", "series": [{"series": "elimination from an adsorbed fragment, as the reaction changes (crystal: Si; face: (001)-2×1; cover of the other sites: H; site: neighbouring atoms of two dimers in one row)", "what_changes": "the reaction", "here": "SiCl₃* + H* → SiCl₂* + HCl(g), at neighbouring atoms of two dimers in one row (Si–SiCl₃ and Si–H)"}, {"series": "elimination from an adsorbed fragment, as the site changes (reaction: SiCl₃* + H* → SiCl₂* + HCl(g); crystal: Si; face: (001)-2×1; cover of the other sites: H)", "what_changes": "the site", "here": "at neighbouring atoms of two dimers in one row (Si–SiCl₃ and Si–H)"}, {"series": "elimination from an adsorbed fragment, as the crystal changes (reaction: SiCl₃* + H* → SiCl₂* + HCl(g); face: (001)-2×1; cover of the other sites: H; site: neighbouring atoms of two dimers in one row)", "what_changes": "the crystal", "here": "Si, at neighbouring atoms of two dimers in one row (Si–SiCl₃ and Si–H)"}, {"series": "elimination from an adsorbed fragment, as the site's atoms change (reaction: SiCl₃* + H* → SiCl₂* + HCl(g); crystal: Si; face: (001)-2×1; cover of the other sites: H; site: neighbouring atoms of two dimers in one row)", "what_changes": "the site's atoms", "here": "at neighbouring atoms of two dimers in one row (Si–SiCl₃ and Si–H)"}], "method": {"slab": "The slab has 7 atomic layers, and was built at the bulk's r²SCAN+rVV10 lattice constants. Its lowest two layers are held, as is the underside's ending of H. The top's reconstruction and cover were chosen, and weren't tested against others. For this record DFT relaxed all but the 64 held atoms of the slab's 163 (Si₁₁₃H₄₇Cl₃), in a periodic cell of 15.37 by 15.37 Å at 90° (2.36 nm²) that is 25 Å high.", "dft": "Plane-wave PAW DFT in our DFT code, with a cutoff of 510 eV (around which the plane waves fade out), the single k-point (0.25, 0.25), Gaussian smearing of 0.02 eV and a dipole correction. Each gas is one molecule in a box, at the same cutoff. Structures were converged on r²SCAN+rVV10's own forces, to 0.03 eV/Å unless a doubt says otherwise, by our optimiser, in which a learned potential only chooses the next point. Each energy is then a single point with a search for lower electronic states, magnetic ones included. The values in HSE06-D3(BJ), rev-vdW-DF2 and RPBE are such single points on r²SCAN+rVV10's structures, and not those methods' own minima or saddles. RPBE has no dispersion term, so can put a state that dispersion binds, as it does a large adsorbed molecule, far too high.", "search": "Paths were searched with the potential PET-MAD (PET-MAD-S 1.6, learned from r²SCAN without spin), with D3(BJ) added. From 6 choices of reacting atoms it relaxed 98 poses with the bonds half made, tried to climb from 8 of them to saddles, and drove the bonds from 10 other starts, and found 12 paths, repeats included. The choices were of these sorts: the group's Cl leaves with the other site's H; the group's Cl leaves with the other site's H, and its Si atom bonds to that site. 3 of the lowest paths were then tried in DFT. The record gives one that runs downhill from the gas if there is one, and otherwise the lowest, preferring those without side reactions. Each saddle has a negative curvature in DFT, and was followed down on both sides. A lower path, or another reaction altogether, may exist.", "zero_point_terms": "They are harmonic, from the vibrations of 11 atoms at and around the reacting bonds, with all the others held. Each is for r²SCAN+rVV10's own states, and needn't suit a method whose value is between others."}, "known_errors": ["This sort of step hasn't been checked against measurements. Where 17 of our saddles' energies from the gas were set against experiments, mostly for small molecules on silicon and metals, r²SCAN+rVV10 was off by 0.38 eV on average (70% of their mean size), and too low in 16. On the same structures the error was 0.30 eV (55%) in rev-vdW-DF2, 0.28 eV (51%) in RPBE.", "In 94 random steps of this kind, a second search with two to four times the tries found a path more than 0.1 eV lower, or one with no barrier, in 6, where barriers averaged 1.0 eV. Six slower ones hadn't ended, and neither search can find a mechanism that wasn't among its routes.", "On our structures, mostly of non-metals, VASP's single points repeated 133 of r²SCAN+rVV10's barriers to 0.008 eV on average (1% of their mean size), and 159 reaction energies to 0.012 eV (1%). A finer k-mesh moved such values by under 0.01 eV on average (under 1%), and by 0.17 eV at most.", "Energies are electronic ones, extrapolated to no smearing, with no zero-point, thermal or entropy terms and no spin–orbit coupling. They hold for this slab and coverage, and the slab's size wasn't varied for this case."], "doubts": ["Some of these results are doubtful; see the notes after them."], "reacting_bonds": {"site_and_mechanism": "the group's Cl leaves with the other site's H", "bonds_to_form": ["Cl163–H159"], "bonds_to_break": ["Si160–Cl163", "Si15–H159"]}, "outcome": "One saddle was found on the path. The path's largest rise is from the surface before the step to the products apart.", "values": [{"quantity": "barrier", "definition": "The energy of the saddle less that of the surface before the step.", "eV": null}, {"quantity": "reverse barrier", "definition": "The energy of the saddle less that of the path's end.", "eV": null}, {"quantity": "largest rise", "definition": "Each method's own largest rise from one state to a later one, between the reactants and the products, among the states that it calculated. In r²SCAN+rVV10 it's from the surface before the step to the products apart.", "eV": null}, {"quantity": "reaction energy", "definition": "The energy of the products apart less that of the surface before the step. It's negative where the step releases energy. The surface after was relaxed from this path's end, and may not be in its lowest form.", "eV": {"r²SCAN+rVV10": 3.47, "HSE06-D3(BJ)": 3.46, "rev-vdW-DF2": 3.33, "RPBE": 2.92}, "agreement": "The slab's 3 methods with dispersion agree on the sign, and span 0.14 eV, or 4% of r²SCAN+rVV10's value. RPBE, without dispersion, has the same sign as r²SCAN+rVV10.", "zero_point_term_to_add_eV": {"r²SCAN+rVV10": -0.09}}, {"quantity": "reaction energy to the lowest product found", "definition": "The same equation's energy, to the lowest product of a separate search over sites and conformers, which a learned potential proposed and DFT relaxed. No path to that product was calculated. This case's series take this value. Its route or site, before it relaxed: the group's Cl leaves with the other site's H, and its Si atom bonds to that site. In it Si15 is bonded to Si27, Si16, Si160 and Si31; Si160 is bonded to Cl163, Cl162, Si11 and Si15.", "eV": {"r²SCAN+rVV10": 2.11, "HSE06-D3(BJ)": 2.1, "rev-vdW-DF2": 1.94, "RPBE": 1.54}, "agreement": "The slab's 3 methods with dispersion agree on the sign, and span 0.17 eV, or 8% of r²SCAN+rVV10's value. RPBE, without dispersion, has the same sign as r²SCAN+rVV10."}, {"quantity": "reaction energy before anything leaves", "definition": "The energy of the path's end less that of the surface before the step.", "eV": {"r²SCAN+rVV10": 3.23, "HSE06-D3(BJ)": 3.18, "rev-vdW-DF2": 3.09, "RPBE": 3.08}, "agreement": "The slab's 3 methods with dispersion agree on the sign, and span 0.14 eV, or 4% of r²SCAN+rVV10's value. RPBE, without dispersion, has the same sign as r²SCAN+rVV10.", "zero_point_term_to_add_eV": {"r²SCAN+rVV10": -0.07}}, {"quantity": "desorption energy of what leaves", "definition": "The energy of the products apart less that of the path's end. It includes the surface's relaxation afterwards, and no barrier to it was searched for.", "eV": {"r²SCAN+rVV10": 0.25, "HSE06-D3(BJ)": 0.28, "rev-vdW-DF2": 0.25, "RPBE": -0.15}, "agreement": "The slab's 3 methods with dispersion agree on the sign, and span 0.03 eV, or 12% of r²SCAN+rVV10's value. RPBE, without dispersion, has the opposite sign to r²SCAN+rVV10.", "zero_point_term_to_add_eV": {"r²SCAN+rVV10": -0.02}}], "notes": ["Where two minima follow each other on the path, the saddle between them wasn't located. They can differ in conformation or in bonding.", "No rate is given, since the barrier or the vibrations that were calculated don't support one."], "states": {"about": "All of these are r²SCAN+rVV10's, unless a key names another method. An atom's number is its place in the cell, and a bonded neighbour is any atom within about 1.3 times the sum of the covalent radii, which at a saddle can be a mere contact. Energies count from the surface before the step, with any arriving gas far away. An imaginary wavenumber is from DFT's curvature along a direction that the optimiser's model gave, so its size is a lower limit. Stiff vibrations are the harmonic ones above 1300 cm⁻¹, of the atoms around the reacting bonds alone. Bader's charges are left out where their basins were doubtful, and on a slab with covalent bonds between like atoms, where their signs can mislead. Löwdin's are on another scale, and are too positive by the electrons that their orbitals miss, as their mean shows. Atoms' moments are Hirshfeld's. A slab's gap and edges are those of the whole thin slab at its k-points, surface states and underside included, so they aren't the material's own. Those points omit Γ, so they can overstate even the slab's gap, and serve only to compare states. Where a molecule has no bound empty level, its LUMO is a state of its box. The dipole is the whole cell's, and is positive where its positive end is on top.", "in_order": [{"state": "the surface before the step", "is": "a minimum", "energy_eV": 0.0, "lengths_Å": {"Cl163–H159": 3.01, "Si160–Cl163": 2.06, "Si15–H159": 1.49}, "stiff_vibrations_per_cm": [2159, 2183], "bonded_neighbours_Å": {"Si15": "H159 1.49, Si31 2.35, Si27 2.36, Si16 2.40", "H159": "Si15 1.49", "Si160": "Cl162 2.05, Cl161 2.06, Cl163 2.06, Si11 2.34", "Cl163": "Si160 2.06"}, "loewdin_charges_e": {"Si15": 0.15, "H159": -0.04, "Si160": 0.92, "Cl163": -0.22, "mean of all atoms": 0.04}, "gap_eV": {"r²SCAN+rVV10": 1.97, "HSE06-D3(BJ)": 2.42}, "band_edges_from_the_vacuum_eV": {"r²SCAN+rVV10": {"highest_filled": -5.53, "lowest_empty": -3.56}, "HSE06-D3(BJ)": {"highest_filled": -5.79, "lowest_empty": -3.36}}, "dipole_e_Å": 0.0}, {"state": "the path's start", "is": "a minimum", "energy_eV": 0.0, "lengths_Å": {"Cl163–H159": 3.01, "Si160–Cl163": 2.05, "Si15–H159": 1.49}}, {"state": "intermediate 1", "is": "a minimum", "energy_eV": 0.0, "lengths_Å": {"Cl163–H159": 3.11, "Si160–Cl163": 2.05, "Si15–H159": 1.49}}, {"state": "the saddle", "is": "a saddle", "energy_eV": 3.3, "lengths_Å": {"Cl163–H159": 1.4, "Si160–Cl163": 3.05, "Si15–H159": 1.99}, "angles_deg": {"Si160–Cl163–H159": 105, "Si15–H159–Cl163": 166}, "imaginary_wavenumber_per_cm": 217, "stiff_vibrations_per_cm": [2160], "bonded_neighbours_Å": {"Si15": "Si31 2.34, Si27 2.35, Si16 2.40", "H159": "Cl163 1.40", "Si160": "Cl161 2.07, Cl162 2.08, Si11 2.37", "Cl163": "H159 1.40"}, "loewdin_charges_e": {"Si15": 0.01, "H159": 0.16, "Si160": 0.65, "Cl163": -0.21, "mean of all atoms": 0.04}, "moments_muB": {"cell": 0.0, "Si160": -0.47, "Si15": 0.34}, "gap_eV": {"r²SCAN+rVV10": 0.58, "HSE06-D3(BJ)": 0.9}, "dipole_e_Å": -0.12}, {"state": "the path's end", "is": "a minimum", "energy_eV": 3.23, "lengths_Å": {"Cl163–H159": 1.32, "Si160–Cl163": 3.36, "Si15–H159": 2.31}, "stiff_vibrations_per_cm": [2163, 2304], "bonded_neighbours_Å": {"Si15": "Si31 2.34, Si27 2.34, Si16 2.40", "H159": "Cl163 1.32", "Si160": "Cl161 2.07, Cl162 2.08, Si11 2.36", "Cl163": "H159 1.32"}, "loewdin_charges_e": {"Si15": 0.01, "H159": 0.2, "Si160": 0.6, "Cl163": -0.18, "mean of all atoms": 0.04}, "moments_muB": {"cell": 0.0, "Si160": -0.57, "Si15": 0.48}, "gap_eV": {"r²SCAN+rVV10": 0.96, "HSE06-D3(BJ)": 1.36}, "dipole_e_Å": -0.1}, {"state": "the surface after the step", "is": "a minimum", "stiff_vibrations_per_cm": [2161], "bonded_neighbours_Å": {"Si15": "Si27 2.34, Si31 2.35, Si16 2.40", "Si160": "Cl162 2.07, Cl161 2.08, Si11 2.36"}, "loewdin_charges_e": {"Si15": 0.02, "Si160": 0.6, "mean of all atoms": 0.04}, "moments_muB": {"cell": 0.0, "Si160": -0.59, "Si15": 0.58}, "gap_eV": {"r²SCAN+rVV10": 1.24, "HSE06-D3(BJ)": 1.56}, "band_edges_from_the_vacuum_eV": {"r²SCAN+rVV10": {"highest_filled": -5.3, "lowest_empty": -4.06}, "HSE06-D3(BJ)": {"highest_filled": -5.5, "lowest_empty": -3.94}}, "dipole_e_Å": 0.01}, {"state": "the leaving gas", "is": "a molecule of HCl", "lengths_Å": {"Cl163–H159": 1.28}, "stiff_vibrations_per_cm": [2969], "bonded_neighbours_Å": {"H159": "Cl163 1.28", "Cl163": "H159 1.28"}, "loewdin_charges_e": {"H159": 0.28, "Cl163": -0.19, "mean of all atoms": 0.05}, "homo_lumo_gap_eV": {"r²SCAN+rVV10": 7.77, "HSE06-D3(BJ)": 8.29}}]}, "structures": {"about": "Positions in Å of the reacting groups and the atoms that hold them, with the vacuum along +z. The slab is periodic in its plane, so two bonded atoms may be printed a cell apart. The minima and saddles are r²SCAN+rVV10's.", "the path's start": "Si11 8.40 7.68 14.95; Si15 8.41 11.55 14.99; Si16 10.82 11.54 14.99; Si27 7.79 9.63 13.77; Si31 7.80 13.46 13.76; H159 7.89 11.58 16.38; Si160 7.36 7.63 17.05; Cl161 6.07 6.04 17.19; Cl162 8.70 7.46 18.59; Cl163 6.22 9.30 17.39", "the saddle": "Si11 8.45 7.68 14.96; Si15 8.42 11.54 14.93; Si16 10.83 11.54 14.98; Si27 7.78 9.60 13.77; Si31 7.79 13.46 13.76; H159 7.39 10.90 16.51; Si160 7.74 7.31 17.19; Cl161 5.95 6.27 17.18; Cl162 9.14 6.06 18.08; Cl163 6.66 10.15 17.45", "the path's end": "Si11 8.46 7.67 14.97; Si15 8.45 11.53 14.90; Si16 10.85 11.53 14.98; Si27 7.78 9.59 13.78; Si31 7.78 13.47 13.76; H159 7.01 10.80 16.56; Si160 7.85 7.35 17.23; Cl161 6.03 6.37 17.30; Cl162 9.24 6.02 18.02; Cl163 6.06 10.19 17.24"}, "notes_on_the_results": {"doubts": ["On this path the group's Si atom doesn't bond to the site that has lost its H. So the path's reaction energy, and any reverse barrier, are those of a form that lies well above the lowest product.", "Another proposed path, which might be lower, came to nothing in DFT. It reacted in another way first.", "This path's product lies 1.4 eV above the lowest that was found in r²SCAN+rVV10, so the rise to it is this path's alone, and the step's may be far lower."]}, "run_times": ["relaxations with the learned potential PET-MAD and D3(BJ) (163 atoms): 49 s on 8 vCPUs (AMD EPYC).", "search for the step's paths with the learned potential PET-MAD and D3(BJ) (163 atoms): 2,408 s on 16 vCPUs (AMD EPYC).", "r²SCAN+rVV10 relaxation in our DFT code, with the learned potential PET-MAD choosing the steps, 3 runs (161 to 163 atoms): 49 to 272 s each on 16 vCPUs (AMD EPYC).", "r²SCAN+rVV10 single point in our DFT code, with a search for lower electronic states, 8 runs (161 to 163 atoms): 145 to 718 s each on 16 vCPUs (AMD EPYC, Intel Xeon).", "r²SCAN+rVV10 search for saddles and their ends in our DFT code, with the learned potential PET-MAD choosing the steps (163 atoms): 36,260 s on 16 vCPUs (Intel Xeon).", "r²SCAN+rVV10 relaxation of a molecule in our DFT code, with the learned potential PET-MAD choosing the steps (2 atoms): 9 s on 8 vCPUs (AMD EPYC).", "r²SCAN+rVV10 single point of a molecule in our DFT code, with a search for lower electronic states (2 atoms): 14 s on 8 vCPUs (AMD EPYC).", "rev-vdW-DF2 single point of a molecule in our DFT code, with a search for lower electronic states (2 atoms): 10 s on 8 vCPUs (AMD EPYC).", "RPBE single point of a molecule in our DFT code, with a search for lower electronic states (2 atoms): 5 s on 8 vCPUs (AMD EPYC).", "HSE06-D3(BJ) single point of a molecule in our DFT code, with a search for lower electronic states (2 atoms): 9 s on 8 vCPUs (AMD EPYC).", "rev-vdW-DF2 single point in our DFT code, with a search for lower electronic states, 2 runs (161 to 163 atoms): 75 to 109 s each on 16 vCPUs (AMD EPYC).", "RPBE single point in our DFT code, with a search for lower electronic states, 2 runs (161 to 163 atoms): 60 to 72 s each on 16 vCPUs (AMD EPYC).", "HSE06-D3(BJ) single point in our DFT code, with a search for lower electronic states (163 atoms): 699 s on 16 vCPUs (AMD EPYC).", "rev-vdW-DF2 single points on 3 structures in our DFT code, with a search for lower electronic states (163 atoms): 903 s on 16 vCPUs (Intel Xeon).", "RPBE single points on 3 structures in our DFT code, with a search for lower electronic states (163 atoms): 611 s on 16 vCPUs (Intel Xeon).", "HSE06-D3(BJ) single points on 3 structures in our DFT code, with a search for lower electronic states (163 atoms): 4,288 s on 16 vCPUs (Intel Xeon).", "r²SCAN+rVV10 force constants by finite differences in our DFT code, 4 runs (161 to 163 atoms): 714 to 6,568 s each on 16 vCPUs (AMD EPYC, Intel Xeon).", "r²SCAN+rVV10 force constants by finite differences in our DFT code (2 atoms): 21 s on 8 vCPUs (AMD EPYC).", "search for the lowest product with the learned potential PET-MAD and D3(BJ) (163 atoms): 398 s on 16 vCPUs (AMD EPYC).", "HSE06-D3(BJ) single point in our DFT code, with a search for lower electronic states (161 atoms): 21 s on one H100.", "ωB97M-V single point in our DFT code, with a search for lower electronic states (161 atoms): 64 s on one H100."]}